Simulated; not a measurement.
{"formula": "ScSn2", "space_group": "I4_1/amd", "property": "electric field gradients and quadrupole couplings", "method": {"name": "r²SCAN", "program": "dft", "known_error": "In our tests on 74 crystals, 83 quadrupole couplings of various elements lay typically 10% from the measured ones, and within 25% four times in five, though small ones can be far off."}, "notes": ["Spin–orbit coupling is left out, which can move the gradients at and beside Sn. In our tests it moved some heavy elements' by next to nothing, and Bi's in Bi₂Se₃ by over half."], "caution": "Some of these results are doubtful; see the notes after them.", "structure": {"origin_choice": 2, "cell": {"a": 4.241, "c": 31.386}, "sites": [["Sc", "8e", 0, 0.25, 0.0491], ["Sn", "4a", 0, 0.75, 0.125], ["Sn", "4b", 0, 0.25, 0.375], ["Sn", "8e", 0, 0.25, 0.2174]], "relaxed_in": "r²SCAN", "starting_structure": "a measured one from the Crystallography Open Database"}, "values": {"sites": null}, "ground_state": {"method": "r²SCAN", "program": "dft", "energy_above_hull_meV_per_atom": 0, "magnetic_order": "none"}, "notes_on_the_results": {"notes": ["The gradients are for atoms at rest. Vzz is the tensor's principal value of largest size, in 10²¹ V/m², and η its asymmetry. C_Q is the size of eQVzz/h, for ⁴⁵Sc, which has spin 7/2 and Q = −220 mb (Stone, IAEA, INDC(NDS)-0833, 2021). A site's number counts its element's sites in the structure's order. None is given as a value, since a gradient at Sc didn't settle.", "The gradient at Sc didn't settle, since its Vzz of about +0.03 changes by 0.04 on a coarser mesh of k-points.", "Vzz at other sites: Sn1 −10.3, Sn2 −8.55, Sn3 +18.4.", "At another element's site that isn't called unsure, a coarser mesh of k-points may change the gradient by up to a quarter, or by 0.04 × 10²¹ V/m² where it is small."]}, "run_times": {"this_property": ["r²SCAN single point with electric field gradients (12 atoms, 675 k-points): 9 s on 16 vCPUs (AMD EPYC).", "r²SCAN single point with electric field gradients (12 atoms, 324 k-points): 25 s on 4 vCPUs (Intel Xeon).", "Together these used 4.1 vCPU-minutes."]}}